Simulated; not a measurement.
{"formula": "La3RuIn", "space_group": "P6_3/mmc", "property": "plasma frequency and Fermi velocity", "method": {"name": "r²SCAN", "program": "The DFT code and BoltzTraP2 26.3.1", "known_error": "In our tests on 28 metals, its plasma frequencies missed the measured ones by 13% in the median and were mostly too high, most of all in the magnets Fe and FeSn, at 1.7 and 2.6 times the measured."}, "notes": ["BoltzTraP2 interpolated the bands from 396 irreducible k-points. The sums over the Fermi surface are at 300 K, without spin–orbit coupling. The plasma frequency is Drude's, unscreened. All electrons are taken to have one mean free path λ, which isn't calculated. Correlations that make electrons heavier are left out."], "values": {"plasma_frequency_eV": 2.02, "rms_fermi_velocity_1e5_m_per_s": 3.1, "resistivity_times_mean_free_path_1e-16_ohm_m2": 42.6, "lowest_plasma_frequency_eV": 1.95, "highest_plasma_frequency_eV": 2.15, "resistivity_times_mean_free_path_along_best_axis_1e-16_ohm_m2": 38.8, "resistivity_times_mean_free_path_along_worst_axis_1e-16_ohm_m2": 44.9}, "structure": {"cell": {"a": 7.632, "c": 5.97}, "sites": [["La", "6h", 0.8205, 0.641, 0.25], ["Ru", "2a", 0, 0, 0], ["In", "2c", "1/3", "2/3", 0.25]], "relaxed_in": "r²SCAN", "starting_structure": "a calculated one from the Open Quantum Materials Database"}, "ground_state": {"method": "r²SCAN", "program": "dft", "energy_above_hull_meV_per_atom": 0, "magnetic_order": "none"}, "notes_on_the_results": {"notes": ["The plasma frequency is 1.95 eV in the ab plane and 2.15 along c, with a root mean square of 2.02. On their own k-mesh, these sums have 0.49 states per eV and atom at the Fermi level.", "The resistivity times λ is 44.9 × 10⁻¹⁶ Ω m² in the ab plane and 38.8 along c, with a harmonic mean of 42.6."]}, "run_times": {"this_property": ["r²SCAN single point with band energies (10 atoms, 175 k-points, bands at 35 k-points): 21 s on 4 vCPUs (AMD EPYC).", "r²SCAN single point with band energies, 6 runs (10 atoms, 175 k-points): from 10 s (bands at 72 k-points) to 24 s (bands at 320 k-points) on 16 vCPUs (AMD EPYC), summing to 1.9 min.", "BoltzTraP2, band interpolation and Boltzmann transport, 4 runs (10 atoms, 6 bands): from 3 s (35 irreducible k-points) to 4 s (396 irreducible k-points) on 4 vCPUs (Intel Xeon), summing to 13 s.", "Together these used 32 vCPU-minutes."]}}